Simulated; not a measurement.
{"formula": "PuVO3", "space_group": "P-1", "property": "relaxed structure and formation energy", "method": {"name": "r²SCAN+U (U = 1 eV on V)", "program": "dft", "known_error": "On oxides and halides with a U in our tests, it missed measured formation enthalpies by 0.03 eV per atom and volumes by 1% on average."}, "notes": ["A learned potential took the relaxation's first steps, and DFT finished it. No distortion of lower symmetry was looked for, except any that an order of spins or orbitals brings, so the crystal may be unstable against one.", "The values with spin–orbit coupling rest on a further run, with no atom moved and the spins started along c. All the others leave it out. With Pa to Cm we haven't tested the coupling's effect on the formation energy against measurement, and it can differ much between functionals and between programs.", "The hull is built from a list of measured and predicted phases of these elements, in the same method. Most of those were relaxed by a learned potential and then loosely by DFT, which in a few left the potential's cell as it was.", "The energies of the metals with a U, and of O₂, F₂ and Cl₂, each have a shift that is fitted to measured formation enthalpies.", "The density takes Pu's mass number as 244.", "A label such as Pu1 counts that element's sites, in the structure's order.", "Our list of phases has no other structure of this formula, so none was compared.", "A partly filled 5f shell has several states in r²SCAN, and a calculation can end in one that is up to 0.1 eV per atom above the lowest, with another gap and another ranking of the magnetic orders.", "The moments on plutonium are the spins alone, without the orbital moment, which opposes the spin and is usually as large or larger. The real moments on plutonium, and their order, may be quite different, or they may vanish. With five 5f electrons plutonium's real moment is about 1 μB at most, and with six it is zero, so a larger spin here doesn't mean a larger real moment.", "Plutonium has no stable isotope, so this crystal is radioactive.", "Its gap is called direct or indirect in the zone of the magnetic cell, which is twice as large as the crystal's primitive cell and folds its bands. r²SCAN puts the filled 5f levels of plutonium too high and the empty ones too low, so the real gap may be much wider than r²SCAN's, as it was by 1.5 to 2 eV in our tests of three dioxides.", "Its band edges weren't searched for again with spin–orbit coupling, so its gap with that may be too wide. Its two gaps alone don't show whether spin–orbit coupling has inverted the bands.", "With spin–orbit coupling a gap in r²SCAN+U is usually too narrow, unless the bands are inverted, so it needn't be nearer the real one than the gap without.", "r²SCAN+U can choose the wrong magnetic order, or give one to a crystal that really has none.", "With a U, an order of the d orbitals can distort a crystal far more than it really does."], "caution": "Some of these results are doubtful; see the notes after them.", "values": {"formation_energy_eV_per_atom": -3.086, "energy_above_hull_meV_per_atom": 0, "band_gap_eV": 0.45, "gap_is_direct": false, "least_direct_gap_eV": 0.48, "density_g_per_cm3": 9.67, "volume_Å3_per_atom": 11.78, "magnetic_order": "antiferromagnetic", "kind_of_order_is_decided_in_this_method": true, "net_moment_μB_per_formula_unit": 0.0, "formation_energy_with_spin_orbit_eV_per_atom": -3.06, "band_gap_with_spin_orbit_eV": 0.21, "dimensions_of_bonding": 3, "is_polar": false, "nearest_neighbours_Å": {"V–O": 1.96, "Pu–O": 2.33}, "neighbours": {"Pu1 and Pu2": "8 O at 2.33 to 2.75 Å [2 more O at 3.18 to 3.19 Å]", "V1, V2, V3 and V4": "6 O at 1.96 to 2.07 Å [VO₆ octahedron]", "O1 and O6": "2 V at 1.96 to 1.97 Å (153 to 154° apart) and 2 Pu at 2.36 to 2.50 Å", "O2, O3, O4 and O5": "2 V at 1.99 to 2.07 Å (149 to 150° apart) and 3 Pu at 2.33 to 2.75 Å"}, "shortest_distances_of_other_pairs_Å": {"Pu–V": 3.18, "V–V": 3.82, "Pu–Pu": 3.85}, "lowest_mixture_of_other_formulas": [{"formula": "Pu13O24", "space_group": "P1", "share_of_atoms": 0.569, "formation_energy_eV_per_atom": -3.663, "structure_is_by_analogy": true}, {"formula": "V5O6", "space_group": "P-1", "share_of_atoms": 0.339, "formation_energy_eV_per_atom": -2.315, "structure_is_from": "our own calculations"}, {"formula": "VO", "space_group": "Pmmn", "share_of_atoms": 0.092, "formation_energy_eV_per_atom": -2.125, "structure_is_from": "the Materials Project"}], "energy_above_that_mixture_meV_per_atom": -21}, "measured": ["Measured on PuVO3 (orthorhombic, Pnma): density 9.39 g/cm³."], "structure": {"cell": {"a": 5.506, "b": 5.597, "c": 7.642, "alpha": 90.22, "beta": 90.23, "gamma": 90.1}, "sites": [["Pu", "2i", 0.0031, 0.5432, 0.25], ["Pu", "2i", 0.4935, 0.0447, 0.25], ["V", "1a", 0, 0, 0], ["V", "1b", 0, 0, 0.5], ["V", "1e", 0.5, 0.5, 0], ["V", "1h", 0.5, 0.5, 0.5], ["O", "2i", 0.0809, 0.0182, 0.7507], ["O", "2i", 0.1894, 0.3009, 0.0405], ["O", "2i", 0.1975, 0.3108, 0.4603], ["O", "2i", 0.3013, 0.8091, 0.4604], ["O", "2i", 0.3101, 0.7994, 0.0386], ["O", "2i", 0.4217, 0.5193, 0.7502]], "relaxed_in": "r²SCAN+U (U = 1 eV on V)", "before_relaxation": {"source": "a calculated one from the Materials Project", "space_group": "Pnma", "cell": {"a": 5.761, "b": 7.769, "c": 5.44}, "sites": [["Pu", "4c", 0.0674, 0.25, 0.4815], ["V", "4a", 0, 0, 0], ["O", "4c", 0.4583, 0.25, 0.6149], ["O", "8d", 0.1951, 0.5569, 0.691]]}}, "notes_on_the_results": {"notes": ["The crystal's structure is within 0.1 Å of space group Pnma.", "The crystal's relaxation began in space group Pnma with 20 atoms in the primitive cell, and didn't keep that symmetry.", "Through its 8 O, each Pu shares faces with 2 V, edges with 4 Pu and 4 V, and corners with 6 Pu and 2 V. Through its 6 O, each V shares faces with 2 Pu, edges with 4 Pu, and corners with 2 Pu and 6 V (V–O–V 149 to 154°).", "The formation energy is relative to distorted δ-Pu (not its usual form, antiferromagnetic in r²SCAN, unlike the real metal), V's fitted energy and O₂'s fitted energy.", "Occupations of the d shells' natural orbitals, out of 1 for each spin, with U = 1 eV on V: V2, majority 0.97, 0.94, 0.27, 0.23, 0.22 and minority 0.23, 0.19, 0.12, 0.09, 0.07; V4, majority 0.96, 0.94, 0.28, 0.22, 0.21 and minority 0.23, 0.20, 0.12, 0.09, 0.08; V3, majority 0.97, 0.94, 0.28, 0.22, 0.19 and minority 0.23, 0.20, 0.13, 0.09, 0.08; V1, majority 0.97, 0.94, 0.28, 0.22, 0.20 and minority 0.23, 0.20, 0.12, 0.09, 0.08.", "The electrons with a U may settle in several states, and this is the lowest that a search found in this cell. The orbitals with a U have less symmetry than the starting structure, and the atoms were free to follow."]}, "run_times": {"relaxation_and_ground_state": ["r²SCAN+U single point (20 atoms, 36 k-points, spin-polarised): 96 s on 4 vCPUs (Intel Xeon).", "r²SCAN+U single point, 57 runs (spin-polarised): from 16 s (20 atoms, 60 k-points, light settings) to 4.7 min (40 atoms, 32 k-points, light settings) on 16 vCPUs, summing to 61 min.", "r²SCAN+U search for the lowest filling of the orbitals, 2 runs (20 atoms, spin-polarised, light settings): 2.0 min (12 k-points) and 9.6 min (18 k-points) on 4 vCPUs (AMD EPYC).", "r²SCAN+U search for the lowest filling of the orbitals (40 atoms, 8 k-points, spin-polarised, light settings): 57 s on 16 vCPUs (Intel Xeon).", "r²SCAN+U relaxation, 8 runs (spin-polarised): from 2.2 min (20 atoms, 168 k-points, 2 steps) to 37 min (20 atoms, 180 k-points, 13 steps) on 16 vCPUs, summing to 81 min.", "r²SCAN+U single point with band energies, 3 runs (40 atoms, spin-polarised): from 80 s (36 k-points, bands at 15 k-points) to 7.5 min (90 k-points, bands at 175 k-points) on 16 vCPUs, summing to 15 min.", "r²SCAN+U+SOC single point with band energies (40 atoms, 36 k-points, bands at 15 k-points): 53 min on 16 vCPUs (Intel Xeon).", "Together these used 57 vCPU-hours."]}}